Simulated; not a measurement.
{"material": "amorphous SiO₂/largely crystalline HfO₂ with an oxide layer of 75% Ta and 25% Li", "family": "dipole layers between amorphous silica and largely crystalline hafnia", "design": {"dopant": "Li", "codopant": "Ta", "share": 75}, "added_cations_1e14_per_cm2": {"Li": 1.81, "Ta": 5.44}, "method": "Learned potentials made this structure. NEP89 quenched the two films, and PET-MAD relaxed them, and then, with every mass set to 25 u, melted the middle of the stack at 5000 K, held it at 3200 K for 4.5 ps, cooled it to 1400 K in 9 ps and then to 100 K, and relaxed it. r²SCAN at 500 eV (PAW, Γ point, dipole correction) then relaxed it for up to 12 steps, towards 0.12 eV/Å. Atoms tagged 0 stayed where the potentials put them, and those tagged 2 moved as one body. The undoped stacks' and crystalline oxides' values were calculated beforehand in the DFT code, with the same PAW files. A threshold shift is the vacuum step of a blank, which is the same stack with a layer of HfO₂, less this stack's.", "check_against_measurements": "This method missed its check: for six elements, differences between mean shifts were 0.32 V off, where 0.25 was allowed and predicting no change gives 0.44. That supports a large change's direction, and not its size. The other quantities are unchecked. No measured shift was compared for Li.", "limits": "There is no silicon channel, gate metal or fixed charge, and the layer was put at the interface by hand. The potentials have no explicit long-range electrostatics. PET-MAD's energies favour large dipoles more than r²SCAN's do, so it probably exaggerates differences between layers. The slab's free faces can set its gap. The melt's height is fixed by an assumed volume for each oxide, which the added thickness mostly repeats.", "note": "This is one small glass. Its step scatters from glass to glass by 0.6 to 1.2 V, depending on the layer, so only the mean of many is a prediction. A state's shares are as the DFT code divides it among the atoms, and another division would give other shares.", "zero_of_the_shifts": "The blank only adds HfO₂ to HfO₂, which should shift nothing, yet its vacuum step lies 0.26 ± 0.05 V from that of the stack with no layer, for an unknown cause. So the zero of these shifts is unsure by about that much, and those from the blank were mostly more negative than the measured ones.", "threshold_shift_of_all_cells_V": {"mean": -0.517, "standard_error": 0.08, "cells": 126, "mean_from_the_stack_with_no_layer": -0.257}, "r2SCAN": {"vacuum_step_hafnia_less_silica_eV": -0.089, "slab_gap_eV": 3.493, "highest_filled_state_shares": {"Si": 0.0, "O": 0.95, "Hf": 0.05, "Ta": 0.0, "Li": 0.0}, "lowest_empty_state_shares": {"Si": 0.01, "O": 0.37, "Hf": 0.03, "Ta": 0.58, "Li": 0.0}, "threshold_shift_V": -1.158, "largest_force_left_eV_per_angstrom": 0.112, "dopants": {"Li": {"effective_coordination_number": 4.06, "oxygen_bond_angstrom": 2.097, "share_of_its_oxygens_on_Si": 0.12, "share_of_its_oxygens_on_Hf": 0.75}, "Ta": {"effective_coordination_number": 5.06, "oxygen_bond_angstrom": 1.941, "share_of_its_oxygens_on_Si": 0.29, "share_of_its_oxygens_on_Hf": 0.57}}, "Si_O_Si_bridges": 44, "oxygens_on_one_Si": 8, "O_O_bonds": 0}, "structure_from_the_learned_potentials": {"cell_angstrom": [10.5, 10.5, 29.0], "elements": "Si O O O O O O Si O Si O O Si O Si Si O O O O O O O Si O Si Si Si O Si O O Si O Si O O O Si Si O O O O O O Si Si O O O O O O Si Si O O O O O Si Si O O O O Si O Si O Si Hf O O Hf O O Hf Hf Hf O O Hf O O Hf O O O O O O Hf Hf O O Hf O O O O O O O O Hf O O Hf O O Hf Hf O O Hf O O O O O O Hf O Hf O O O Hf O O O Hf Hf Hf Hf O O O O O Hf Hf O Ta O O O Ta Li O O O O O Ta Ta Ta Ta O O O O O O Li O", "tags": "111010101010111010011001010101100011111010010110000111001101001101000001211112221112221121212212111211121112221221221211222121111212212121212222111111111111111111111111", "positions_angstrom": [[7.408, 4.046, 11.732], [2.744, 0.263, 11.585], [2.879, 8.186, 11.714], [4.388, 4.452, 6.006], [4.098, 7.756, 15.856], [7.135, 4.186, 5.939], [2.204, 2.772, 11.65], [8.097, 5.47, 6.315], [7.308, 2.349, 11.89], [2.338, 1.19, 5.75], [6.375, 1.221, 9.756], [5.652, 2.505, 7.383], [5.393, 7.361, 9.541], [6.782, 6.541, 9.851], [0.275, 5.749, 11.525], [0.326, 8.301, 8.375], [8.054, 8.735, 11.434], [5.387, 7.601, 7.984], [7.51, 8.94, 6.917], [6.345, 10.392, 12.158], [1.171, 7.486, 15.639], [2.685, 3.723, 7.718], [7.8, 0.941, 7.508], [0.724, 2.788, 10.966], [9.202, 10.196, 5.362], [6.17, 1.273, 11.35], [0.176, 9.542, 5.693], [2.511, 7.44, 10.322], [9.549, 5.746, 5.614], [3.294, 1.707, 11.122], [0.087, 4.22, 11.162], [5.148, 8.707, 5.722], [6.307, 1.23, 8.155], [0.181, 9.492, 7.307], [2.805, 9.52, 12.597], [3.921, 6.775, 9.855], [9.598, 8.421, 9.392], [6.101, 7.591, 12.742], [7.319, 5.239, 9.033], [5.132, 10.328, 5.978], [6.183, 4.967, 12.193], [1.743, 5.409, 5.778], [5.978, 4.854, 8.22], [1.538, 6.204, 10.638], [0.517, 6.892, 7.585], [3.421, 1.841, 9.505], [6.009, 6.086, 13.391], [0.481, 6.482, 6.011], [0.49, 7.967, 5.226], [2.345, 2.781, 5.293], [3.814, 0.568, 5.433], [5.569, 8.714, 10.417], [1.742, 8.398, 9.248], [9.372, 6.431, 11.05], [2.765, 4.144, 6.148], [6.256, 7.944, 6.653], [7.727, 4.156, 10.163], [4.664, 5.789, 14.177], [8.501, 5.274, 7.89], [4.765, 1.96, 11.728], [6.557, 0.323, 5.315], [7.849, 10.387, 6.246], [6.496, 8.809, 11.735], [1.658, 9.394, 13.733], [1.267, 0.123, 5.121], [0.923, 2.463, 9.389], [5.297, 0.058, 7.604], [2.272, 2.344, 8.464], [1.971, 1.234, 7.334], [5.749, 4.013, 6.829], [7.004, 6.656, 6.034], [9.408, 8.062, 10.957], [9.956, 2.309, 23.444], [7.455, 6.315, 17.992], [4.501, 0.762, 19.609], [0.647, 8.969, 19.782], [5.113, 3.521, 16.026], [3.558, 4.058, 23.871], [2.115, 7.557, 22.349], [4.706, 5.806, 23.437], [4.15, 5.309, 16.055], [3.312, 10.221, 16.334], [2.03, 7.546, 20.28], [9.954, 5.808, 23.452], [5.956, 5.807, 21.852], [5.998, 0.556, 23.818], [0.824, 2.795, 19.439], [2.128, 2.219, 18.115], [8.806, 7.56, 23.879], [7.893, 3.798, 16.582], [8.809, 0.565, 23.879], [4.738, 7.188, 20.044], [8.807, 4.057, 23.874], [4.704, 9.304, 23.442], [8.15, 0.675, 18.658], [0.705, 9.302, 21.867], [8.132, 0.833, 16.582], [5.623, 2.509, 19.884], [10.13, 7.307, 18.948], [0.749, 4.06, 23.817], [4.632, 4.259, 19.936], [3.821, 9.024, 18.515], [7.19, 4.017, 20.094], [3.233, 9.305, 22.055], [7.253, 7.552, 20.214], [7.385, 2.66, 14.43], [8.153, 9.704, 15.399], [8.485, 2.31, 22.055], [0.749, 0.558, 23.817], [7.371, 7.559, 22.345], [9.479, 2.043, 19.081], [3.557, 7.556, 23.869], [9.956, 9.308, 23.454], [3.186, 5.881, 19.644], [8.484, 9.311, 22.068], [3.23, 5.807, 22.054], [0.806, 5.508, 16.879], [0.712, 2.307, 21.861], [2.021, 4.244, 20.223], [7.001, 0.73, 20.282], [0.704, 5.811, 21.865], [3.236, 2.306, 22.06], [5.998, 4.063, 23.817], [2.866, 0.448, 18.463], [3.558, 0.555, 23.873], [5.403, 9.178, 19.755], [6.476, 8.69, 15.275], [8.759, 8.452, 16.807], [1.698, 0.409, 20.135], [7.372, 0.56, 22.351], [9.251, 9.635, 19.38], [8.483, 5.81, 22.064], [5.997, 7.553, 23.813], [6.176, 5.751, 19.545], [7.369, 4.06, 22.345], [2.51, 8.309, 16.977], [4.704, 2.307, 23.45], [1.287, 9.583, 17.963], [5.958, 2.313, 21.867], [6.811, 9.342, 18.366], [0.748, 7.559, 23.827], [5.958, 9.303, 21.86], [2.12, 4.056, 22.344], [2.121, 0.556, 22.346], [10.202, 1.806, 11.771], [9.013, 2.054, 13.256], [0.108, 8.493, 11.927], [0.533, 6.124, 13.095], [6.494, 2.093, 18.087], [0.435, 7.895, 13.838], [7.383, 7.015, 16.072], [5.696, 0.693, 15.497], [7.215, 5.814, 14.498], [4.167, 9.642, 13.495], [8.598, 4.197, 12.812], [0.121, 4.275, 18.221], [6.515, 2.315, 16.152], [8.392, 7.893, 18.584], [8.541, 4.425, 14.94], [4.738, 9.522, 15.26], [9.254, 8.323, 14.306], [8.804, 0.359, 13.838], [4.723, 5.685, 17.945], [2.233, 6.53, 17.925], [9.698, 5.642, 15.678], [2.308, 4.71, 15.948], [8.674, 3.824, 18.464], [9.936, 3.008, 14.558]]}, "structure_after_r2SCAN": {"cell_angstrom": [10.5, 10.5, 29.0], "elements": "Si O O O O O O Si O Si O O Si O Si Si O O O O O O O Si O Si Si Si O Si O O Si O Si O O O Si Si O O O O O O Si Si O O O O O O Si Si O O O O O Si Si O O O O Si O Si O Si Hf O O Hf O O Hf Hf Hf O O Hf O O Hf O O O O O O Hf Hf O O Hf O O O O O O O O Hf O O Hf O O Hf Hf O O Hf O O O O O O Hf O Hf O O O Hf O O O Hf Hf Hf Hf O O O O O Hf Hf O Ta O O O Ta Li O O O O O Ta Ta Ta Ta O O O O O O Li O", "tags": "111010101010111010011001010101100011111010010110000111001101001101000001211112221112221121212212111211121112221221221211222121111212212121212222111111111111111111111111", "positions_angstrom": [[7.4, 4.122, 11.765], [2.766, 0.308, 11.62], [2.895, 8.252, 11.737], [4.388, 4.452, 6.006], [4.031, 7.951, 15.95], [7.135, 4.186, 5.939], [2.212, 2.813, 11.64], [8.097, 5.47, 6.315], [7.29, 2.428, 11.925], [2.338, 1.19, 5.75], [6.396, 1.266, 9.755], [5.652, 2.505, 7.383], [5.386, 7.393, 9.549], [6.776, 6.568, 9.839], [0.269, 5.82, 11.598], [0.326, 8.301, 8.375], [8.046, 8.827, 11.357], [5.387, 7.601, 7.984], [7.51, 8.94, 6.917], [6.335, 10.463, 12.143], [1.137, 7.68, 15.727], [2.685, 3.723, 7.718], [7.8, 0.941, 7.508], [0.724, 2.843, 10.977], [9.202, 10.196, 5.362], [6.176, 1.35, 11.35], [0.176, 9.542, 5.693], [2.511, 7.492, 10.357], [9.549, 5.746, 5.614], [3.295, 1.741, 11.124], [0.125, 4.286, 11.219], [5.148, 8.707, 5.722], [6.307, 1.23, 8.155], [0.181, 9.492, 7.307], [2.818, 9.573, 12.643], [3.914, 6.815, 9.874], [9.605, 8.419, 9.392], [6.16, 7.692, 12.747], [7.314, 5.258, 9.037], [5.132, 10.328, 5.978], [6.191, 5.062, 12.237], [1.743, 5.409, 5.778], [5.978, 4.854, 8.22], [1.529, 6.276, 10.708], [0.517, 6.892, 7.585], [3.413, 1.829, 9.5], [6.059, 6.208, 13.425], [0.481, 6.482, 6.011], [0.49, 7.967, 5.226], [2.345, 2.781, 5.293], [3.814, 0.568, 5.433], [5.564, 8.756, 10.405], [1.742, 8.416, 9.248], [9.362, 6.485, 11.095], [2.765, 4.144, 6.148], [6.256, 7.944, 6.653], [7.712, 4.201, 10.189], [4.715, 5.998, 14.232], [8.501, 5.274, 7.89], [4.768, 2.038, 11.703], [6.557, 0.323, 5.315], [7.849, 10.387, 6.246], [6.504, 8.89, 11.716], [1.644, 9.466, 13.75], [1.267, 0.123, 5.121], [0.927, 2.52, 9.391], [5.297, 0.058, 7.604], [2.272, 2.344, 8.464], [1.971, 1.234, 7.334], [5.749, 4.013, 6.829], [7.004, 6.656, 6.034], [9.406, 8.113, 10.971], [9.834, 2.686, 23.548], [7.452, 6.598, 18.133], [4.417, 1.08, 19.705], [0.542, 9.329, 19.899], [5.153, 3.738, 16.048], [3.437, 4.435, 23.974], [1.994, 7.934, 22.452], [4.585, 6.183, 23.54], [4.214, 5.542, 16.129], [3.291, 10.444, 16.359], [1.946, 7.924, 20.379], [9.833, 6.185, 23.556], [5.834, 6.184, 21.955], [5.876, 0.933, 23.922], [0.791, 3.09, 19.537], [2.113, 2.541, 18.196], [8.685, 7.937, 23.983], [7.924, 3.978, 16.601], [8.688, 0.942, 23.982], [4.634, 7.519, 20.112], [8.686, 4.434, 23.978], [4.583, 9.681, 23.546], [8.09, 1.051, 18.769], [0.584, 9.679, 21.971], [8.132, 1.077, 16.687], [5.536, 2.847, 19.98], [9.993, 7.666, 19.227], [0.628, 4.437, 23.92], [4.533, 4.599, 20.04], [3.778, 9.34, 18.574], [7.085, 4.351, 20.183], [3.112, 9.682, 22.158], [7.108, 7.941, 20.306], [7.414, 2.815, 14.468], [8.062, 9.922, 15.528], [8.364, 2.687, 22.158], [0.628, 0.936, 23.921], [7.25, 7.936, 22.449], [9.419, 2.408, 19.192], [3.436, 7.934, 23.973], [9.835, 9.685, 23.558], [3.069, 6.225, 19.782], [8.363, 9.688, 22.171], [3.108, 6.184, 22.157], [0.847, 5.724, 16.902], [0.591, 2.684, 21.965], [1.912, 4.584, 20.328], [6.916, 1.098, 20.379], [0.582, 6.188, 21.969], [3.115, 2.683, 22.164], [5.877, 4.44, 23.921], [2.796, 0.752, 18.551], [3.437, 0.932, 23.977], [5.342, 9.51, 19.842], [6.447, 8.81, 15.372], [8.744, 8.7, 16.914], [1.592, 0.804, 20.2], [7.251, 0.937, 22.454], [9.172, 10.012, 19.458], [8.362, 6.187, 22.168], [5.876, 7.93, 23.917], [6.077, 6.082, 19.635], [7.248, 4.437, 22.449], [2.454, 8.576, 17.085], [4.583, 2.684, 23.553], [1.249, 9.861, 18.063], [5.837, 2.69, 21.97], [6.744, 9.69, 18.445], [0.627, 7.936, 23.93], [5.837, 9.68, 21.964], [1.999, 4.433, 22.448], [2.0, 0.933, 22.45], [10.193, 1.869, 11.778], [9.024, 2.156, 13.286], [0.062, 8.57, 11.978], [0.48, 6.223, 13.168], [6.42, 2.391, 18.15], [0.373, 8.015, 13.916], [7.617, 7.15, 16.132], [5.773, 0.83, 15.544], [7.29, 5.942, 14.494], [4.171, 9.712, 13.551], [8.61, 4.278, 12.818], [0.11, 4.567, 18.27], [6.529, 2.502, 16.21], [8.3, 8.233, 18.714], [8.598, 4.545, 14.951], [4.715, 9.676, 15.338], [9.219, 8.502, 14.42], [8.769, 0.486, 13.914], [4.704, 5.972, 18.005], [2.121, 6.822, 18.051], [9.732, 5.796, 15.684], [2.385, 4.931, 16.052], [8.649, 4.207, 18.558], [9.982, 3.119, 14.552]]}, "run_times": ["melt and quench of 2 cells with the learned potential PET-MAD, 64 runs (168 atoms): 2,199 to 11,601 s each on 4 vCPUs (AMD EPYC, Intel Xeon).", "r²SCAN relaxation, 127 runs (168 atoms): 124 to 690 s each on 16 vCPUs (AMD EPYC, Intel Xeon).", "HSE06 single point, 4 runs (168 atoms): 436 to 1,161 s each on 16 vCPUs (AMD EPYC, Intel Xeon)."]}